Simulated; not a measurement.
{"material": "amorphous As₁₂S₅₇Se₃₁", "family": "infrared chalcogenide glasses", "design": {"base": "S", "second": "Se", "second_percent": 31, "third": "As", "third_percent": 12, "fourth": null, "fourth_percent": 0}, "nominal_atomic_percent": {"As": 12.0, "S": 57.0, "Se": 31.0}, "method": "One cell of this glass, which learned potentials quenched from the melt and DFT then relaxed. One cell's values scatter about the glass's. The melts were cooled under a load, which was chosen to bring six trial glasses near their measured densities. So fast a quench leaves more disorder than a real glass has, and the composition may really crystallise or unmix. VASP then calculated the cells in r²SCAN+rVV10 at one k-point, without spin. A cell counts as relaxed if no force is over 0.15 eV/Å. A learned potential proposes how the ions follow a strain or a field, and directions in which it slides are pinned. That can leave one cell's modulus a fifth too high. The moduli are Voigt's averages, an upper bound. Neighbours are counted within 0.4 Å of the sum of their covalent radii but not across four-membered rings, and their means are over the atoms. The mean bond length averages each kind of bond's median. The formation energy is from the elements' crystals and molecules, whose runs had their own cutoff and k-meshes, with no correction. The electrons' responses are plain r²SCAN's. The spectrum is of independent electrons on a finer mesh, with the empty bands raised by HSE06's shift. Tauc's line is fitted where α is 100,000 to 400,000 per cm. The index is at 1550 nm, from that spectrum alone. The index leaves out the defects' absorption, below the Tauc gap or under 0.25 eV in r²SCAN. A nearly gapless cell's index can be a fifth from the others'.", "check_against_measurements": {"summary": "Against measurements on chalcogenide films and glasses, this method's mean error, and its root-mean-square error in a change, were: density 3% low and 4% (32 cases, and 1 with no value); Young's modulus 14% low and 20% (32 cases); index 7% high and 11% (18 cases); dielectric constant κ 4% high and 24% (8 cases, and 2 with no value); Tauc gap 22% low and 29% (27 cases). Over amorphous materials of all sorts, they were 1% high and 2% for 50 bond lengths, and 1% high and 13% for 53 coordination numbers. Between like materials the Tauc gap did no better than predicting no change. There were too few cases to judge dielectric constant κ. No formation energy or thermal conductivity was compared.", "properties": {"density": {"bar": "met", "least_change_taken_as_resolved": "10%"}, "Young's modulus": {"bar": "missed, with an error in a change of 20%, against a bar of 13% and 44% for predicting no change", "least_change_taken_as_resolved": "22%"}, "refractive index": {"bar": "missed, with an error in a change of 11%, against a bar of 3.5% and 22% for predicting no change", "least_change_taken_as_resolved": "13%"}, "mean bond length": {"bar": "missed, with an error in a change of 2.7% among films, against a bar of 2% and 22% for predicting no change", "least_change_taken_as_resolved": "4%"}, "mean coordination number": {"bar": "missed, with an error in a change of 13% (15% among films), against a bar of 10% and 69% for predicting no change", "least_change_taken_as_resolved": "17%"}}, "failed": {"Tauc gap, between like materials": "an error in a change of 29%, against a bar of 9% and 24% for predicting no change"}}, "atoms_in_the_cell": {"As": 12, "S": 57, "Se": 31}, "density_g_per_cm3": 2.906, "youngs_modulus_gpa": 8.923, "mean_coordination": 2.14, "mean_bond_length_angstrom": 2.218, "formation_energy_ev_per_atom": 0.058, "bulk_modulus_gpa": 7.671, "shear_modulus_gpa": 3.416, "failures": [], "structure_from_the_learned_potential": {"cubic_cell_side_angstrom": 14.112, "positions_angstrom": {"As": [[2.226, 3.215, 12.126], [1.664, 5.145, 6.562], [8.891, 4.686, 6.451], [2.092, 1.379, 1.026], [13.646, 9.248, 3.001], [6.308, 4.728, 4.5], [7.02, 6.935, 9.304], [1.467, 7.439, 9.932], [5.181, 7.067, 12.028], [14.043, 11.903, 5.017], [9.776, 1.461, 7.787], [3.252, 9.694, 13.3]], "S": [[7.53, 5.055, 2.559], [2.151, 1.584, 4.271], [7.416, 6.974, 11.499], [10.047, 8.623, 3.196], [2.781, 13.354, 1.322], [1.746, 2.648, 8.751], [5.373, 2.667, 10.661], [8.331, 3.761, 10.015], [10.636, 6.263, 12.126], [4.48, 6.329, 10.117], [12.638, 9.082, 0.994], [13.362, 11.476, 2.902], [12.979, 3.237, 4.485], [9.441, 8.684, 7.381], [9.845, 11.395, 9.297], [12.786, 7.052, 0.66], [3.079, 3.647, 7.506], [4.718, 4.997, 12.971], [7.093, 3.064, 11.624], [11.429, 13.847, 4.884], [11.36, 2.161, 9.255], [2.164, 11.596, 12.638], [7.874, 1.136, 1.452], [3.509, 1.956, 2.758], [2.579, 5.028, 4.499], [6.997, 13.222, 13.359], [8.545, 10.427, 10.392], [1.285, 11.729, 7.849], [11.744, 10.058, 11.756], [1.389, 12.247, 0.307], [0.36, 7.744, 11.922], [10.133, 5.258, 4.602], [13.44, 14.095, 4.875], [3.474, 1.825, 13.414], [2.159, 12.279, 4.546], [2.852, 6.944, 7.31], [0.301, 0.127, 11.005], [6.258, 3.899, 1.476], [7.027, 4.639, 8.785], [7.51, 3.087, 5.474], [11.022, 2.335, 0.537], [5.551, 12.388, 12.277], [6.657, 0.477, 8.506], [12.579, 13.454, 11.043], [4.617, 5.025, 0.886], [5.425, 0.675, 10.097], [2.667, 14.064, 5.416], [0.285, 1.877, 7.559], [10.827, 9.99, 7.97], [6.144, 0.026, 1.006], [5.97, 13.627, 4.455], [8.585, 0.282, 9.326], [9.21, 14.004, 2.315], [2.687, 9.275, 10.479], [9.146, 10.429, 3.216], [12.051, 0.622, 0.694], [11.253, 6.012, 1.412]], "Se": [[9.552, 6.177, 14.025], [13.978, 3.87, 2.606], [5.547, 10.173, 12.623], [4.33, 8.975, 5.02], [10.821, 3.231, 4.115], [11.827, 8.566, 4.503], [7.314, 6.431, 5.887], [3.43, 10.211, 1.525], [1.844, 6.843, 13.276], [4.159, 9.773, 8.915], [12.521, 11.907, 12.732], [6.27, 12.363, 2.723], [0.067, 2.068, 12.216], [0.923, 5.847, 3.307], [9.714, 9.661, 12.314], [5.363, 8.872, 1.658], [1.141, 4.633, 13.773], [13.926, 10.813, 9.203], [7.632, 11.378, 6.459], [10.77, 13.477, 6.961], [10.522, 2.692, 12.497], [12.632, 3.23, 7.813], [2.227, 8.505, 5.881], [7.275, 10.202, 4.477], [11.955, 4.498, 12.084], [3.313, 11.959, 8.711], [4.613, 7.382, 3.294], [9.526, 6.943, 8.782], [7.92, 13.537, 5.518], [13.824, 8.523, 8.641], [10.45, 13.122, 0.708]]}}, "structure_relaxed_by_dft": {"cubic_cell_side_angstrom": 14.352, "positions_angstrom": {"As": [[2.359, 3.244, 12.171], [1.617, 5.163, 6.306], [9.134, 4.625, 6.334], [2.119, 1.261, 0.772], [13.674, 9.329, 3.195], [6.565, 4.76, 4.321], [7.126, 6.956, 9.151], [1.244, 7.586, 10.118], [5.402, 7.254, 11.964], [14.026, 12.136, 4.985], [10.017, 1.406, 8.289], [3.334, 9.606, 13.858]], "S": [[7.691, 5.046, 2.305], [2.011, 1.54, 4.061], [7.605, 7.048, 11.338], [10.103, 8.971, 3.08], [3.033, 13.552, 1.087], [1.609, 2.786, 8.64], [5.661, 2.535, 10.833], [8.435, 3.895, 10.041], [10.984, 6.75, 12.438], [4.582, 6.587, 10.074], [13.04, 9.048, 1.036], [13.149, 11.507, 2.99], [13.188, 3.124, 4.229], [9.777, 8.87, 7.636], [9.808, 11.47, 9.87], [12.931, 6.983, 0.871], [2.942, 3.601, 7.304], [4.726, 5.273, 13.013], [7.179, 3.55, 11.694], [11.314, 13.854, 5.405], [11.684, 2.591, 9.286], [1.968, 11.339, 13.202], [7.77, 1.188, 1.696], [3.326, 2.038, 2.567], [2.623, 5.13, 4.288], [7.031, 12.973, 14.167], [8.746, 10.748, 11.393], [1.511, 11.835, 7.795], [12.195, 10.72, 12.283], [1.551, 12.223, 0.648], [0.058, 7.711, 12.087], [10.385, 5.217, 4.496], [13.235, 14.262, 4.855], [3.595, 1.903, 13.543], [1.741, 12.56, 4.052], [2.731, 6.91, 7.287], [0.458, 0.18, 10.949], [6.276, 4.038, 1.241], [7.151, 4.656, 8.7], [7.745, 3.093, 5.281], [10.872, 2.888, 0.315], [5.554, 12.441, 12.889], [7.371, 14.264, 9.608], [12.903, 13.929, 11.01], [4.739, 5.334, 0.682], [6.125, 0.534, 11.078], [2.597, 14.15, 4.999], [0.222, 1.739, 7.558], [10.908, 9.994, 8.914], [6.218, 14.209, 1.36], [6.012, 13.744, 4.971], [9.313, 0.399, 10.206], [9.316, 0.159, 2.524], [2.52, 9.3, 10.833], [9.368, 10.81, 3.432], [12.003, 1.261, 0.715], [11.192, 6.309, 1.548]], "Se": [[9.705, 6.343, 14.072], [14.229, 3.842, 2.415], [5.463, 10.222, 12.816], [4.675, 8.902, 5.346], [11.031, 3.218, 3.863], [11.759, 8.521, 4.465], [7.621, 6.416, 5.746], [3.778, 10.452, 1.722], [1.627, 6.792, 13.342], [4.004, 9.636, 9.236], [12.707, 12.796, 12.945], [6.447, 12.521, 3.232], [0.202, 2.149, 12.091], [0.908, 5.843, 3.102], [10.28, 10.216, 13.08], [5.732, 9.136, 1.874], [1.089, 4.54, 13.784], [14.27, 11.086, 9.119], [7.998, 11.618, 6.777], [11.19, 13.712, 7.613], [10.71, 3.164, 12.448], [12.818, 3.102, 7.472], [2.443, 8.604, 5.916], [7.562, 10.493, 4.776], [12.225, 4.862, 12.081], [3.413, 11.917, 8.909], [4.993, 7.55, 3.423], [9.638, 6.897, 8.604], [7.967, 13.863, 5.974], [14.133, 8.812, 8.585], [10.594, 13.874, 0.813]]}}, "run_times": ["melt and quench on a learned NEP in LAMMPS, and an anneal on PET-MAD-S 1.6, 6 runs (100 atoms): 1,083 to 1,285 s each on 4 vCPUs (AMD EPYC).", "r²SCAN+rVV10 relaxation in VASP, 6 runs (100 atoms): 821 to 5,726 s each on 16 vCPUs (AMD EPYC, Intel Xeon).", "r²SCAN response to a field in VASP, 2 runs (100 atoms): 1,386 to 1,749 s each on 16 vCPUs (AMD EPYC, Intel Xeon).", "r²SCAN+rVV10 force constants in VASP, 2 runs (100 atoms): 691 to 879 s each on 16 vCPUs (AMD EPYC).", "r²SCAN+rVV10 elastic constants in VASP, 5 runs (100 atoms): 849 to 5,086 s each on 16 vCPUs (AMD EPYC, Intel Xeon).", "HSE06 levels in VASP, 4 runs (100 atoms): 150 to 1,577 s each on 16 vCPUs (AMD EPYC).", "r²SCAN optical spectrum in VASP, 4 runs (100 atoms): 1,021 to 2,397 s each on 16 vCPUs (AMD EPYC).", "r²SCAN response to a field in VASP, with no result, 2 runs: 222 to 992 s each on 16 vCPUs (AMD EPYC).", "r²SCAN+rVV10 elastic constants in VASP, with no result: 310 s on 16 vCPUs (AMD EPYC)."]}